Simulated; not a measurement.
{"step": "CH2CH2CHC* → CHCH2CHC* + H*", "face": "Ru(0001)", "about": "Part of a network of reactions for the thermal atomic layer deposition of Ru on itself. The slab was cut from the crystal at rev-vdW-DF2's lattice (a = 2.711, c = 4.276 Å), and is 6.4 Å thick, with its lowest 50% of atoms held. In rev-vdW-DF2's tests of this slab with Cl, CO and an adatom, a finer k-mesh than the energies' moved an energy of adsorption by up to 0.01 eV (0.5%), a wider cell (where the site was the same) by 0.01 eV (0.6%), and more held layers by 0.07 eV (3.3%), where the percentages are of those energies' mean size.", "method": "Plane-wave PAW DFT in our DFT code. rev-vdW-DF2 made the structures and vibrations, from starts that learned potentials proposed, and r²SCAN+rVV10, optB88-vdW and RPBE are single points on those structures. optB88-vdW is close kin to rev-vdW-DF2, so their agreement shows little, and RPBE has no dispersion, so it binds large fragments too weakly. A star marks what is adsorbed. Each fragment is alone in its cell on a clean face, where a film that grows is crowded and rough. Energies are electronic, with no zero-point energy unless they say so. The slab is Ru64, with its lowest 32 atoms held, in a cell of 1.02 nm² by 22.5 Å, with a dipole correction. Its k-mesh is 2×2 shifted for structures and 3×3 shifted for energies, which are extrapolated from a Gaussian smearing of 0.2 eV. Each energy had a search for lower electronic states. rev-vdW-DF2's also tested for a magnet, and the other methods have spin only where it found one. Wavenumbers are with the slab held still, so by the reduced mass the stretch of a bond to one of its atoms is too low, by up to about half where that atom is much the lighter. Reactants and products are each at their lowest found, and apart, from runs that aren't among those timed here. Atoms count as bonded within 1.22 times the sum of their covalent radii plus 0.1 Å, and hollows of different stacking aren't told apart.", "search": "The learned potential PET-MAD began 18 scans and 40 guesses with the bonds half made, and refined the lowest, which it also tried at 24 other places. Another learned potential climbed from 32 copies of the lowest tops. DFT tried 3 of the lowest paths, and a lower one may exist. Moves between sites and conformers are taken to be faster than the step. One calculator jumped between all these structures, which is the likely cause of any warning on its trajectory's energy.", "known_errors": ["Against 15 barriers of small molecules on Ru, Rh, Ir and NiAl, derived from measurements (three are those of functionals that match molecular beams, one of them RPBE), the mean absolute error was 0.41 eV (46% of the mean size) in rev-vdW-DF2, 0.50 (55%) in r²SCAN+rVV10, 0.35 (39%) in optB88-vdW and 0.16 (18%) in RPBE. On average rev-vdW-DF2 put the 7 from the gas 0.56 eV (77%) too low, the 5 splittings on the surface 0.29 eV (31%) too low and the 3 recombinations 0.28 eV (22%) too high. In rev-vdW-DF2, 29 differences between them of over 0.2 eV (0.87 on average) were 58% off, and 86% had the right sign. So rev-vdW-DF2 missed our pass mark (0.2 eV and 25%, with differences under 50% off and 85% right in sign). RPBE met it. Trends between faces are barely tested. No measured case had a halogen, a precursor or a large ligand, or was on Mo or a silicide.", "A random 162 steps were searched again on PET-MAD alone, about three times as hard and from another seed. In rev-vdW-DF2 its top was over 0.1 eV lower (about 14% of a typical barrier) in 24, and that much higher in 11. Only 10 of the lower ones were converged saddles that lead to the products, and those were at most 0.5 eV lower.", "As a test of the program alone, VASP made r²SCAN+rVV10 single points on the same structures for 1099 steps of smaller fragments without spin. Its barriers differed from our DFT code's by a mean 0.004 eV (0.6% of their mean size), and by at most 0.03."], "outcome": "The top is a saddle that was converged on DFT's forces, with a negative curvature along its mode. DFT relaxations from its two sides gave the structures before and after it. Those could stop at 0.05 eV/Å, so either may be a shelf and no true minimum.", "top_above_the_reactants_eV": {"rev-vdW-DF2": 0.38, "r²SCAN+rVV10": 0.36, "optB88-vdW": 0.45, "RPBE": 0.43, "range": "0.09 eV, 22% of their mean size (0.09 eV without RPBE)"}, "reaction_energy_eV": {"rev-vdW-DF2": -0.33, "r²SCAN+rVV10": -0.37, "optB88-vdW": -0.22, "RPBE": -0.23, "range": "0.15 eV, 52% of their mean size (0.15 eV without RPBE)", "signs": "agree"}, "rates": {"about": "By transition-state theory, at kT/h over the highest in free energy of the top and the two sides, with no tunnelling, diffusion or count of equivalent paths. Where two fragments meet, a constant is per site, and is to be multiplied by both coverages. The adsorbate's atoms vibrate harmonically on a rigid slab, with imaginary modes and those under 50 cm⁻¹ raised to that, which understates the entropy of what is loosely bound.", "°C": [200, 300, 400], "forward": {"rev-vdW-DF2_zero_point_change_to_the_top_eV": -0.12, "rev-vdW-DF2_prefactor_over_the_top_at_300_°C_per_s": "7.1e+12", "log10_rate_constant_per_s": {"rev-vdW-DF2": [10.1, 10.6, 11.0], "r²SCAN+rVV10": [10.2, 10.7, 11.1], "optB88-vdW": [9.3, 10.0, 10.4], "RPBE": [9.5, 10.1, 10.6], "range": [0.9, 0.7, 0.7], "range_without_RPBE": [0.9, 0.7, 0.7]}}, "backward": {"rev-vdW-DF2_zero_point_change_to_the_top_eV": 0.04, "rev-vdW-DF2_prefactor_over_the_top_at_300_°C_per_s": "9.6e+12", "log10_rate_constant_per_s": {"rev-vdW-DF2": [5.1, 6.5, 7.5], "r²SCAN+rVV10": [4.7, 6.2, 7.2], "optB88-vdW": [5.4, 6.8, 7.7], "RPBE": [5.5, 6.9, 7.8], "range": [0.8, 0.7, 0.6], "range_without_RPBE": [0.7, 0.6, 0.5]}}}, "in_rev-vdW-DF2": {"apart": {"CH2CH2CHC*": "C to 3 Ru; C to 1 Ru; C to 2 Ru; H to 1 Ru", "CHCH2CHC*": "C to 3 Ru (×2); C to 1 Ru; H to 1 Ru", "H*": "H to 3 Ru"}, "along_the_path": {"before": {"eV_against_the_top_on_the_structures_mesh": -0.24, "parting_C7–H9_Å": 1.17, "bonded": "C to 3 Ru; C to 1 Ru; C to 2 Ru; H to 1 Ru"}, "top": {"eV_against_the_top_on_the_structures_mesh": 0.0, "parting_C7–H9_Å": 1.56, "bonded": "C to 3 Ru; C to 1 Ru; C to 2 Ru; H to 1 Ru"}, "after": {"eV_against_the_top_on_the_structures_mesh": -0.57, "parting_C7–H9_Å": 2.88, "bonded": "C to 3 Ru (×2); C to 1 Ru; H to 3 Ru"}}, "at_the_top": {"bonds_to_the_slab_Å": {"C1–Ru(s)": [1.96, 2.04, 2.08], "C2–Ru(s)": [2.3], "C7–Ru(s)": [2.1, 2.18], "H9–Ru(s)": [1.66]}, "own_bonds_Å": {"C1–C2": 1.41, "C2–H3": 1.09, "C2–C4": 1.51, "C4–H5": 1.11, "C4–H6": 1.1, "C4–C7": 1.54, "C7–H8": 1.12}, "bader_charge_e": -0.77, "bader_charges_e": {"C1": -0.49, "C2": -0.09, "H3": 0.05, "C4": 0.06, "H5": 0.01, "H6": 0.03, "C7": -0.33, "H8": 0.01, "H9": -0.04}, "work_function_eV": {"clean": 5.3, "with_it": 4.68}, "d_band_centre_of_the_bonded_atoms_when_clean_eV": -1.46, "largest_move_of_a_slab_atom_Å": 0.2, "wavenumbers_cm-1": "818i 149 190 288 313 362 455 488 550 567 692 793 865 886 954 980 1110 1114 1175 1262 1349 1399 1837 2753 2853 2947 3041", "structure_Å": "C1 0.00 0.00 1.29; C2 -0.71 -0.75 2.24; H3 -1.49 -0.29 2.87; C4 0.03 -1.95 2.79; H5 0.57 -1.65 3.71; H6 -0.66 -2.77 3.08; C7 1.01 -2.45 1.71; H8 1.80 -3.09 2.17; H9 2.02 -1.26 1.71; Ru(s) -1.38 -0.94 0.05; Ru(s) 0.02 1.53 0.07; Ru(s) 1.43 -0.94 0.19; Ru(s) 0.03 -3.27 0.04"}}, "run_times": ["a search for a fragment's poses with the learned potential PET-MAD (73 atoms): 556 s on 16 vCPUs (Intel Xeon).", "a search for a step's saddles with the learned potential PET-MAD (73 atoms): 691 s on 16 vCPUs (Intel Xeon).", "rev-vdW-DF2 search for a saddle and its ends in our DFT code, with the learned potential PET-MAD choosing the steps (73 atoms): 522 s on 16 vCPUs (AMD EPYC).", "rev-vdW-DF2 relaxation of a slab in our DFT code (64 atoms): 29 s on 16 vCPUs (AMD EPYC).", "rev-vdW-DF2 single point on a slab in our DFT code, with a search for lower electronic states, 3 runs (64 to 73 atoms): 16 to 310 s each on 16 vCPUs (AMD EPYC).", "r²SCAN+rVV10 single point on a slab in our DFT code, with a search for lower electronic states, 2 runs (64 to 73 atoms): 130 to 141 s each on 16 vCPUs (AMD EPYC).", "optB88-vdW single point on a slab in our DFT code, with a search for lower electronic states, 2 runs (64 to 73 atoms): 32 to 129 s each on 16 vCPUs (AMD EPYC, Intel Xeon).", "RPBE single point on a slab in our DFT code, with a search for lower electronic states, 2 runs (64 to 73 atoms): 24 to 49 s each on 16 vCPUs (AMD EPYC, Intel Xeon).", "searches for saddles and their ends with a learned potential, and not DFT (73 atoms): 4 s on one shared H100.", "rev-vdW-DF2 force constants of an adsorbate by finite differences in our DFT code, 2 runs (73 atoms): 416 to 448 s each on 16 vCPUs (AMD EPYC, Intel Xeon)."]}